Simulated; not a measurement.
{"formula": "K2NiF6", "space_group": "Fm-3m", "property": "lattice thermal conductivity", "of": {"temperature_K": 300}, "method": {"name": "the phonons' Boltzmann equation with three-phonon, four-phonon and isotope scattering, and wave-like tunnelling between branches, on forces from r²SCAN+U", "program": "The DFT code, phono3py 4.13 and FourPhonon 1.3, with our own scripts for the force constants", "known_error": "In our tests near 300 K, some in PBEsol, crystals that were too anharmonic for this method or had imaginary modes came out at 0.3 to 4 times the measured value."}, "notes": ["The crystal is taken as perfectly ordered, and any mixing of its elements on one kind of site, as in a solid solution, would usually lower the conductivity, and greatly if their masses differ widely.", "Wavevectors q are in the reciprocal axes of the conventional cell.", "The remaining notes are on the crystal's structure and ground state.", "In a compound of low-spin Fe, Co or Ni without moments, the gap in r²SCAN+U can be too wide as well as too narrow."], "caution": "Some of these results are doubtful; see the notes after them.", "structure": {"cell": {"a": 8.041}, "sites": [["K", "8c", 0.25, 0.25, 0.25], ["Ni", "4a", 0, 0, 0], ["F", "24e", 0.221, 0, 0]], "relaxed_in": "r²SCAN+U (U = 2.4 eV on Ni)", "starting_structure": "a calculated one from the Materials Project"}, "values": {"conductivity_W_per_m_K": null}, "ground_state": {"method": "r²SCAN+U", "program": "dft", "energy_above_hull_meV_per_atom": 0, "magnetic_order": "none"}, "notes_on_the_results": {"notes": ["The conductivity isn't settled, since at 300 K the calculated widths of its phonons are on average 10.5% of their frequencies, and we trust this perturbation theory only up to 8%. Without four-phonon scattering, whose calculated rates are unsure once they are so high, the mean width would be 2.7%. The fitted force constants give no imaginary phonon.", "The solution itself came to 1.31 W/(m K), as a mean over directions. That and the figures below may be far off, and count as no values. In our tests, crystals that were too anharmonic mostly came out at 0.4 to 0.9 times their measured conductivities, but CuI at 4 times. The force constants were fitted to the forces in 56 randomly displaced supercells, with Born charges found by perturbation theory with r²SCAN+U.", "The heat capacity is 2.38 MJ/(m³ K). In displacements as large as classical thermal motion's, the cubic forces are 18% of the harmonic ones. The strongest bonds set that figure, which says little of a loosely held atom. Over all the modes, most of which carry little heat, the phonons' widths are on average 10.5% of their frequencies, and would be 2.7% without four-phonon scattering. Four-phonon collisions make 30% of the scattering of those that carry the heat.", "Half of the heat is carried by phonons below 54 cm⁻¹, and nine tenths below 77, in a spectrum that reaches 685 and whose widest gap runs from 358 to 525. Half is carried by free paths of over 7.4 nm, in modes that hold 1.5% of the heat capacity. Half is carried by phonons that are faster than 2.0 km/s, and half by those that live longer than 4.0 ps. These medians follow whichever modes still carry the heat, so more scattering can raise them.", "By frequency, in steps of 20 cm⁻¹ from zero, the shares of the heat are 12, 24, 31, 24, 3 and 1%, with 4% above 120. By branch, counted from the lowest at each wavevector, the first 6 carry 29, 35, 29, 0, 0 and 1%, and the other 21 together 6%.", "These are the 8 modes with the largest shares of the heat on this mesh of 1,331 wavevectors, each with its number of equivalent wavevectors, its frequency, speed and lifetime, and their joint share: branch 3 at q = (1/11, 1/11, 1/11), ×8, 24 cm⁻¹, 3.6 km/s, 11 ps, 4.5%; branch 2 at q = (1/11, 1/11, 1/11), ×8, 13 cm⁻¹, 2.0 km/s, 36 ps, 4.4%; branch 1 at q = (1/11, 1/11, 1/11), ×8, 13 cm⁻¹, 2.0 km/s, 36 ps, 4.4%; branch 1 at q = (2/11, 2/11, 0), ×12, 20 cm⁻¹, 1.9 km/s, 28 ps, 3.6%; branch 3 at q = (3/11, 1/11, 1/11), ×24, 44 cm⁻¹, 3.3 km/s, 4.0 ps, 3.0%; branch 3 at q = (3/11, 3/11, 1/11), ×24, 57 cm⁻¹, 3.2 km/s, 4.8 ps, 2.9%; branch 3 at q = (2/11, 0, 0), ×6, 27 cm⁻¹, 3.5 km/s, 10 ps, 2.8%; branch 3 at q = (4/11, 2/11, 0), ×24, 58 cm⁻¹, 3.0 km/s, 4.8 ps, 2.6%. The modes nearest Γ also stand for the longer waves that the mesh misses, so their shares, and those of the lowest frequencies, depend on the mesh. The four-phonon rates are sampled at random, so the lifetime and share of a mode that is scattered mostly that way can be far off.", "It would be 63% higher without four-phonon scattering, the same with one isotope of each element, and the same by relaxation times, which treat every collision as resisting the flow. The rise without four-phonon scattering is more than those collisions' share suggests, partly since it rests on modes with little other scattering, which are sampled coarsely. Tunnelling between modes gives 17% of it, or 0.22 W/(m K), which is left out of the shares of the heat above. Our own correction for the longest sound waves, which phono3py's mesh samples poorly, gives 8% of the conductivity. In grains of 100 nm, whose walls scatter every phonon, it is 1.15 W/(m K), or 88% as much. Of the heat in those grains, tunnelling aside, half is carried below 56 cm⁻¹ and nine tenths below 80, and the lowest three branches carry 92%. Tunnelling isn't calculated again for the mean values without four-phonon scattering, with one isotope of each element and in grains, but is held at 0.22 W/(m K).", "By the fitted force constants, the lowest optical mode at Γ is 85 cm⁻¹, with 100% of its kinetic energy on F; and the lowest mode of the waves that double the cell, at L, is 51 cm⁻¹, moving the atoms mostly across the wavevector, with 50% of its kinetic energy on F, 28% on Ni and 22% on K.", "At 300 K its phonons are strongly damped. Heat then also shifts their frequencies, which is left out, and can change the value by a third or more.", "A separate calculation of its harmonic spectrum, by frozen waves, found no imaginary mode at its own wavevectors."]}, "run_times": {"this_property": ["Drawing of randomly displaced supercells: 1 s on 4 vCPUs (AMD EPYC).", "r²SCAN+U single point, 58 runs: from 9 s (27 atoms, 12 k-points) to 30 s (45 atoms, 9 k-points) on 4 vCPUs (AMD EPYC), summing to 18 min.", "r²SCAN+U single point, 2 runs (45 atoms, 12 k-points): 13 to 16 s each on 16 vCPUs (AMD EPYC).", "r²SCAN+U DFPT permittivity and Born charges with their ground state (9 atoms, 5×5×5 k-mesh, 6×6×6 k-mesh for the field's response in a reduced basis, 10×10×10 k-mesh for the sum of the electric susceptibility): 2.1 min on 4 vCPUs (AMD EPYC).", "phono3py and FourPhonon, phonon Boltzmann transport with three-phonon scattering and randomly sampled four-phonon processes, after a fit of force constants to given forces (9 atoms, 1,331 three-phonon q-points): 85 s on 16 vCPUs (Intel Xeon).", "Together these used 1.9 vCPU-hours."]}}